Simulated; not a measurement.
{"formula": "TmPtSb", "space_group": "F-43m", "property": "relaxed structure and formation energy", "method": {"name": "r²SCAN", "program": "our DFT code", "known_error": "On compounds of trivalent lanthanides with 4f in the core in our tests, it missed measured volumes by 1.5% and five formation enthalpies by 0.1 eV per atom on average. Its competing phases and elements may have used one too. Put on one zero, their energies agreed within 0.13 meV per atom in nine of ten, but about one magnetic run in fifty ended in another state."}, "notes": ["A learned potential took the relaxation's first steps, and DFT finished it. No distortion of lower symmetry was looked for, except any that an order of spins or orbitals brings, so the crystal may be unstable against one.", "The values with spin–orbit coupling rest on a further run, with no atom moved. All the others leave it out. In our tests on six compounds, our DFT code and VASP differed by 0.01 eV per atom on average in the coupling's effect on the formation energy.", "The hull is built from a list of measured and predicted phases of these elements, in the same method. Most of those were relaxed by a learned potential and then loosely by DFT, which in a few left the potential's cell as it was.", "Tm is calculated as trivalent, with its 4f electrons held in the core, so their moment and levels are left out. Its PAW file is pslibrary's, regenerated with an added f projector that was set by agreement with VASP.", "With spin–orbit coupling a gap in r²SCAN is usually too narrow, unless the bands are inverted, so it needn't be nearer the real one than the gap without.", "Its values with spin–orbit coupling are our DFT code's without it, plus the changes that VASP finds in r²SCAN, since our DFT code can't add it with our PAW files that hold 4f electrons in the core."], "caution": "Some of these results are doubtful; see the notes after them.", "structure": {"cell": {"a": 6.511}, "sites": [["Tm", "4a", 0, 0, 0], ["Pt", "4c", 0.25, 0.25, 0.25], ["Sb", "4b", 0.5, 0.5, 0.5]], "relaxed_in": "r²SCAN", "before_relaxation": {"source": "a calculated one from the Materials Project", "space_group": "F-43m", "cell": {"a": 6.516}, "sites": [["Tm", "4a", 0, 0, 0], ["Pt", "4c", 0.25, 0.25, 0.25], ["Sb", "4b", 0.5, 0.5, 0.5]]}}, "values": {"formation_energy_eV_per_atom": -1.374, "energy_above_hull_meV_per_atom": 0, "band_gap_eV": 0.29, "gap_is_direct": true, "least_direct_gap_eV": 0.29, "density_g_per_cm3": 11.69, "volume_Å3_per_atom": 23.0, "magnetic_order_without_4f_moments": "none", "formation_energy_with_spin_orbit_eV_per_atom": -1.352, "band_gap_with_spin_orbit_eV": 0.06, "least_direct_gap_with_spin_orbit_eV": 0.06, "dimensions_of_bonding": 3, "is_polar": false, "nearest_neighbours_Å": {"Pt–Sb": 2.82, "Tm–Pt": 2.82}, "neighbours": {"Tm": "4 Pt at 2.82 Å and 6 Sb at 3.26 Å", "Pt": "4 Tm at 2.82 Å and 4 Sb at 2.82 Å", "Sb": "4 Pt at 2.82 Å and 6 Tm at 3.26 Å"}, "lowest_mixture_of_other_formulas": [{"formula": "Tm3Pt3Sb4", "space_group": "I-43d", "share_of_atoms": 0.714, "formation_energy_eV_per_atom": -1.101, "structure_is_by_analogy": true}, {"formula": "Tm3Pt5", "space_group": "Cmcm", "share_of_atoms": 0.191, "formation_energy_eV_per_atom": -1.329, "structure_is_from": "Alexandria"}, {"formula": "TmSb", "space_group": "Fm-3m", "share_of_atoms": 0.095, "formation_energy_eV_per_atom": -1.305, "structure_is_from": "the Materials Project"}], "energy_above_that_mixture_meV_per_atom": -211}, "notes_on_the_results": {"notes": ["With a gap as narrow as this crystal's, r²SCAN can put the wrong valley lowest, as it does in Ge.", "The formation energy is relative to hcp Tm (with weak ferromagnetic 5d moments in r²SCAN; another order or stacking of that metal may lie slightly lower), fcc Pt and rhombohedral Sb.", "Learned potentials relaxed some other structures of this formula and put them higher, and DFT didn't calculate them. The nearest is in space group P6_3mc, and is estimated to lie about 150 meV per atom higher.", "The relaxed crystal is itself among the listed phases, one from the Materials Project, and the Materials Project or the COD lists a sample in its space group.", "Formation energies here have false steps from one lanthanide to the next. The energy above the hull mostly cancels these steps. These calculations overstate the lanthanides' contraction. In our r²SCAN tests against measured cells, insulators' volumes were typically 2% too large with Pr or Nd and 1 to 2% too small with Dy to Tm, against 0.5% too large with Y, La or Lu.", "No moments survive from a start with parallel spins.", "The band gap is direct, at Γ.", "In VASP's r²SCAN, the gap with spin–orbit coupling is 0.06 eV, against 0.27 eV without it. Its band edges weren't searched for again with spin–orbit coupling, so its gap with that may be too wide. Its two gaps alone don't show whether spin–orbit coupling has inverted the bands.", "Without spin–orbit coupling, a narrow gap in r²SCAN of a compound of Sb, Te, Hg or Tl can be too wide as well as too narrow."]}, "run_times": {"relaxation_and_ground_state": ["Our DFT code, r²SCAN single point, 4 runs (3 atoms): from 5 s (5×5×5 k-mesh, spin-polarised) to 10 s (6×6×6 k-mesh, spin-polarised, light settings) on 4 vCPUs, summing to 29 s.", "Our DFT code, r²SCAN relaxation (3 atoms, 7×7×7 k-mesh, 4 steps): 8 s on 4 vCPUs (AMD EPYC).", "Our DFT code, r²SCAN single point with band energies, 3 runs (3 atoms, 7×7×7 k-mesh): from 4 s (bands at 2 k-points) to 7 s (bands at 72 k-points) on 4 vCPUs, summing to 17 s."]}}